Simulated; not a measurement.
{"formula": "PtTeSe4", "space_group": "C2/m", "property": "point defect", "of": {"defect": "N on Se's site", "site": ["Se", "4i", 0.1329, 0, 0.3474]}, "method": {"name": "HSE06 supercell at one k-point, with the atoms held where r²SCAN+rVV10 left them after a search in PBEsol, and corrected for its size", "program": "VASP 6.6.1, with our DFT code for the band gap and the permittivities, and pydefect 0.10.1 for the correction"}, "notes": ["Charges from +1 to −1 were calculated, in a supercell of 48 atoms whose images lie 10.1 Å apart. There, at one mean-value k-point, away from Γ, VASP relaxed ten defect structures with PBEsol, and then, with r²SCAN+rVV10, the best at each charge that the defect held. A relaxation stops, often at its first step in the second functional, once it is predicted to gain under 4 meV more in the first or 8 meV in the second, and that gain is counted. One that runs out of steps may have up to 50 meV left. The size correction (after Kumagai and Oba) uses a static permittivity of 13 to 63 by axis, from our DFT code's perturbation theory with r²SCAN. That functional gives this crystal a direct gap of only 0.40 eV, so the permittivity is a rough one, from a coarse k-mesh that avoids the points of high symmetry. Of two sites it is on the one that is lowest at a charge of −1, by 0.68 eV in PBEsol. Its other charges were started only there, and on another site its levels may differ.", "Only the nearest neighbours are listed, so longer bonds may be left out.", "The remaining notes are on the crystal's structure and ground state.", "Without spin–orbit coupling, a narrow gap in r²SCAN+rVV10 of a compound of Sb, Te, Hg or Tl can be too wide as well as too narrow."], "caution": "Some of these results are doubtful; see the notes after them.", "structure": {"cell": {"a": 12.075, "b": 3.797, "c": 6.588, "beta": 101.02}, "sites": [["Pt", "2a", 0, 0, 0], ["Te", "2d", 0, 0.5, 0.5], ["Se", "4i", 0.1329, 0, 0.3474], ["Se", "4i", 0.3791, 0, 0.0923]], "relaxed_in": "r²SCAN+rVV10", "starting_structure": "a calculated one from the Open Quantum Materials Database"}, "values": {"host_band_gap_eV": 0.43, "stable_charges": [0, -1], "transition_levels": [{"charges": "0/-1", "above_valence_band_eV": null, "below_conduction_band_eV": null}]}, "ground_state": {"method": "r²SCAN+rVV10", "program": "our DFT code", "energy_above_hull_meV_per_atom": 63, "magnetic_order": "none"}, "notes_on_the_results": {"notes": ["VASP then ran HSE06 on three of the defect's structures and on the perfect cell, with the atoms held. Those are the states that were stable in r²SCAN or might become so, and the hybrid hasn't tested any other charge. The valence-band top is the perfect cell's highest level, moved by r²SCAN's step from its k-point to the true top, and the gap of 0.4 eV is HSE06's by our DFT code. These values leave out spin–orbit coupling, which widens the ground state's gap by 0.02 eV.", "A carrier is widely spread in the hybrid. In so small a cell its exchange with itself and the size correction then make its level too deep, so that isn't settled. In our tests such acceptors came out 0.15 to 0.35 eV deeper than measured.", "As the Fermi level rises through the gap, the defect's charge goes from 0 to −1. (0/−1) isn't settled, and came out 0.02 eV above the valence-band top and 0.41 eV below the conduction-band bottom. No positive state was found to be stable in the gap (though the crossing (+1/0) lies only 0.07 eV inside the valence band).", "Counting from the valence-band top, the study from r²SCAN+rVV10's energies, in the same gap, has (0/−1) shallow, under 0.01 eV from the valence-band top by a hydrogen-like model.", "At a charge of −1, it has 2 Te at 2.10 Å and 1 Pt at 2.13 Å, where Se had 1 Pt at 2.53 Å and 2 Te at 2.79 Å, and lies 0.8 Å off the site. At a charge of 0, with one unpaired electron, it has 2 Te at 2.10 Å and 1 Pt at 2.12 Å, where Se had 1 Pt at 2.53 Å and 2 Te at 2.79 Å, and lies 0.9 Å off the site.", "At a charge of 0 a carrier has a wide orbital, which in so small a cell gains up to 0.11 eV too much by exchange with itself, so it may be bound that much less.", "The remaining notes are on the crystal's structure and ground state.", "The crystal's relaxation began in space group P-1 with 6 atoms in the primitive cell, and ended within 0.03 Å of the higher symmetry of space group C2/m."], "on_the_method": {"known_error": "Only two deep acceptors' levels were checked, which were 0.06 and 0.13 eV deeper than measured."}}, "run_times": {"this_property": ["Our DFT code, r²SCAN single point, 2 runs (6 atoms): 6 s (72 k-points) and 15 s (288 k-points) on 4 vCPUs (AMD EPYC).", "Our DFT code, r²SCAN single point with band energies (6 atoms, 160 k-points, bands at 390 k-points): 10 s on 16 vCPUs (AMD EPYC).", "Our DFT code, r²SCAN single point with band energies, 2 runs (6 atoms, 160 k-points): 14 s (bands at 91 k-points) and 14 s (bands at 90 k-points) on 4 vCPUs (AMD EPYC).", "Our DFT code, HSE06 single point with band energies, 3 runs (6 atoms, 112 k-points): from 3.0 min (bands at 9 k-points) to 4.0 min (bands at 14 k-points) on 16 vCPUs (AMD EPYC), summing to 10 min.", "Our DFT code, HSE06 single point (6 atoms, 112 k-points): 87 s on 16 vCPUs (AMD EPYC).", "Our DFT code, r²SCAN single point with band energies (6 atoms, 128 k-points, bands at 4 k-points): 10 s on 4 vCPUs (AMD EPYC).", "Our DFT code, r²SCAN DFPT permittivity and Born charges with their ground state (6 atoms, 72 k-points): 91 s on 16 vCPUs (AMD EPYC).", "Our DFT code, r²SCAN DFPT Γ-point phonons with their ground state (6 atoms, 72 k-points): 4.5 min on 16 vCPUs (AMD EPYC).", "pydefect, finite-size charge corrections, 11 runs: 2 to 3 s each on 4 vCPUs, summing to 26 s.", "Its runs, timed or not, include those on the perfect crystal, and the semilocal search for the defect's structures."]}}